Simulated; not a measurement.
{"formula": "Ba2SrSn2As4", "space_group": "C2/m", "property": "Bader charges", "method": {"name": "r²SCAN+rVV10, with Bader's analysis of the density", "program": "our DFT code", "known_error": "In our tests on over 100 crystals, our DFT code's and VASP's mean charges of an element differed by 0.01 e in the median, and by about 0.3 e at most, in perchlorates, where our DFT code's match a calculation with all the electrons."}, "notes": ["Sites are numbered by element in the order of the structure's list, and are given only where an element's atoms differ by 0.05 e or more.", "A Bader charge is not an oxidation state: in a salt it's usually smaller, and in an alloy it also counts how the atoms share the space.", "Our own script averages the atoms' charges, and gives any maximum of the density on a bond between two like atoms of a non-metal or metalloid to those atoms.", "Electrons between the atoms, as in an electride, count as an atom's unless the density has a maximum there.", "The values leave out spin–orbit coupling."], "values": {"mean_charges_e": {"Ba": 1.34, "Sr": 1.41, "Sn": 0.41, "As": -1.23}, "charges_of_unlike_sites_e": {"As1": -1.15, "As2": -1.31}, "mean_basin_volumes_Å3": {"Ba": 30.0, "Sr": 19.9, "Sn": 25.9, "As": 36.0}}, "structure": {"cell": {"a": 15.975, "b": 4.901, "c": 7.384, "beta": 107.54}, "sites": [["Ba", "4i", 0.1334, 0, 0.5709], ["Sr", "2a", 0, 0, 0], ["Sn", "4i", 0.3313, 0, 0.982], ["As", "4i", 0.2106, 0, 0.1907], ["As", "4i", 0.4765, 0, 0.2764]], "relaxed_in": "r²SCAN+rVV10", "starting_structure": "a calculated one from the Alexandria database"}, "ground_state": {"method": "r²SCAN+rVV10", "program": "our DFT code", "energy_above_hull_meV_per_atom": 115, "magnetic_order": "none"}, "run_times": {"this_property": ["Our DFT code, r²SCAN+rVV10 single point with Bader charges (9 atoms, 360 k-points): 31 s on 16 vCPUs (Intel Xeon)."]}}